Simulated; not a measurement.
{"formula": "HoGa2", "space_group": "P6/mmm", "property": "plasma frequency and Fermi velocity", "method": {"name": "r²SCAN", "program": "Our DFT code and BoltzTraP2 26.3.1", "known_error": "In our tests on 28 metals, its plasma frequencies missed the measured ones by 13% in the median and were mostly too high, most of all in the magnets Fe and FeSn, at 1.7 and 2.6 times the measured."}, "notes": ["BoltzTraP2 interpolated the bands from 270 irreducible k-points. The sums over the Fermi surface are at 300 K, without spin–orbit coupling. The plasma frequency is Drude's, unscreened. All electrons are taken to have one mean free path λ, which isn't calculated. Correlations that make electrons heavier are left out.", "The remaining notes are on the crystal's structure and ground state.", "Ho is calculated as trivalent, with its 4f electrons held in the core, so their moment and levels are left out. Its PAW file is pslibrary's, regenerated with an added f projector that was set by agreement with VASP."], "caution": "The crystal's structure or ground state is in some doubt; see the notes after the results.", "values": {"plasma_frequency_eV": 4.97, "rms_fermi_velocity_1e5_m_per_s": 7.36, "resistivity_times_mean_free_path_1e-16_ohm_m2": 15.2, "lowest_plasma_frequency_eV": 4.35, "highest_plasma_frequency_eV": 5.25, "resistivity_times_mean_free_path_along_best_axis_1e-16_ohm_m2": 14.0, "resistivity_times_mean_free_path_along_worst_axis_1e-16_ohm_m2": 18.1}, "structure": {"cell": {"a": 4.16, "c": 4.078}, "sites": [["Ho", "1a", 0, 0, 0], ["Ga", "2d", "1/3", "2/3", 0.5]], "relaxed_in": "r²SCAN", "starting_structure": "a measured one from the Crystallography Open Database"}, "ground_state": {"method": "r²SCAN", "program": "our DFT code", "energy_above_hull_meV_per_atom": 0, "magnetic_order_without_4f_moments": "none"}, "notes_on_the_results": {"notes": ["The plasma frequency is 5.25 eV in the ab plane and 4.35 along c, with a root mean square of 4.97.", "The resistivity times λ is 14.0 × 10⁻¹⁶ Ω m² in the ab plane and 18.1 along c, with a harmonic mean of 15.2.", "The remaining notes are on the crystal's structure and ground state.", "Learned potentials relaxed some other structures of this formula and put them higher, and DFT didn't calculate them, so one may still be lower."]}, "run_times": {"this_property": ["Our DFT code, r²SCAN single point with band energies, 3 runs (3 atoms, 10×10×10 k-mesh): from 7 s (bands at 112 k-points) to 8 s (bands at 320 k-points) on 4 vCPUs (AMD EPYC), summing to 22 s.", "BoltzTraP2, band interpolation and Boltzmann transport, 2 runs (3 atoms, 3 bands): 7 s (112 irreducible k-points) and 7 s (270 irreducible k-points) on 4 vCPUs (AMD EPYC).", "Together these used 2.4 vCPU-minutes."]}}